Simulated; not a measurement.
{"series": "the Al vacancy in a stack of Si₃N₄ on the polar faces of Al₀.₂₅Ga₀.₇₅N, by its depth at interface 2, the N face, (000-1), of Al₀.₂₅Ga₀.₇₅N under Si₃N₄", "what_changes": "its depth, and with it the local bonds and strain, and the potential of any built-in field, which in a glass is an accident of this small cell", "about": "These values are gathered from the members' own records, and the series may have further members that aren't given here. A pair of members is compared in the methods that have both. The methods disagree on it if two put it in opposite orders, each by more than any stated margin, and it's otherwise too close to tell if one is within that margin. Signs are counted likewise. A percentage is null where the mean size is within the margin. Agreement between methods doesn't show that they're right.", "quantities": [{"quantity": "the level +3/+2, in eV over the valence edge of Al₀.₂₅Ga₀.₇₅N", "methods_and_checks": ["Plane-wave PAW DFT, with waves that fade out about a cutoff of 510 eV and end at 561, the one k-point (¼, ¼, ¼) and 0.01 eV of Gaussian smearing. The meta-GGA r²SCAN and the screened hybrid HSE06 each relaxed all the atoms, at a fixed lattice. Each cell is a periodic stack of 200 to 350 atoms or so, and a charge's images are corrected for in a model of layered dielectrics. Each charge has the lowest form that a search found near that site with the charge kept at the defect. Where a level lies outside the stack's gap, one of its charges is only metastable, and may lie several eV over a form that gives its carrier to the bands. A layer's band edges are calculated apart, in the same functional on a k-mesh, and lined up by the potential at its inner atoms. They are the bulk material's, and lack a thin layer's confinement, though a monolayer's are those of the lone sheet. A crystal's have r²SCAN's shift from spin–orbit coupling, which nothing else has, and a glass's lie in the tails of its bands. Against 10 measured levels of dangling bonds at Si and SiC under SiO₂, HSE06 was 0.58 eV off on average (28% of the gap). That failed our check, as it did no better between like cases than predicting no change. On Si its +1/0 levels were on average 0.31 eV too low (28%), and its 0/−1 levels 0.13 eV too high (12%). On SiC those of a C adatom over a second-layer C, which may not be the measured centre, were 2.01 eV too high (62%). On the hollow site, which was tried afterwards, its +1/0 level was 0.43 eV too low (13%), and its 0/−1 level 0.92 eV too high (28%). Against 46 measured levels of main-group defects in bulk crystals, placed in the middle of such stacks' channels, HSE06 gave a value for 43, and was 0.13 eV off on average (7% of the gap). That missed our marks, but beat predicting no change between like cases. Against 24 measured levels of transition metals placed likewise, HSE06 was 0.18 eV off on average (13% of the gap). That passed our check. Against 9 measured levels in insulators, which are less surely assigned, HSE06 gave a value for 7, and was 0.54 eV off on average (8% of the insulator's calculated gap), mostly too low. That missed our marks, but beat predicting no change between like cases. Against 36 measured valence offsets at insulators, HSE06 was 0.73 eV off on average (36% of their size), mostly too low. That missed our marks, but beat predicting no change between like cases. HSE06's isotropic hyperfine couplings were a median of 22% from 9 measured ones. That missed our marks, but beat predicting no change between like cases."], "members": [{"member": "1.4 Å into the Al₀.₂₅Ga₀.₇₅N from interface 2, the N face, (000-1), of Al₀.₂₅Ga₀.₇₅N under Si₃N₄ (at Al16, which was bonded to four N)", "note": "In HSE06 these two charges are never the lowest together. In HSE06 these atoms have left their sites in the clean stack, by up to 3.2 Å: in charge +3 and +2, N9; in charge +1 and 0, N1; in charge −1, −2 and −3, Si192. The energies and levels of such a charge include that rearrangement. In HSE06's charge −1, −2 and −3 the defect's rebonding has left N254 short of a bond, about 4 Å away and 1.6 Å into the amorphous Si₃N₄ from interface 2, the N face, (000-1), of Al₀.₂₅Ga₀.₇₅N under Si₃N₄. In charge −1 an unpaired electron is centred there. A carrier on such an atom counts as staying at the defect, but the place given and the model of the images don't follow it there. A cell of twice the area moves HSE06's energy of charge −2 by +0.29 eV and −3 by -0.21 eV, so the values aren't converged to better than that.", "HSE06": 1.35, "HISS": 1.64, "TASK": 0.85, "r²SCAN": 0.78}, {"member": "3.9 Å into the Al₀.₂₅Ga₀.₇₅N from interface 2, the N face, (000-1), of Al₀.₂₅Ga₀.₇₅N under Si₃N₄ (at Al50, which was bonded to four N)", "note": "In HSE06 these two charges are never the lowest together. In r²SCAN charge −2 lies 0.59 eV lower, by its relaxation alone, once the defect has moved to a site nearby, which isn't counted here. In HSE06's charge +3 and +2 a neighbouring N has moved into the vacant site and left its own, which makes another defect. So a level between such a charge and another joins two different defects. In HSE06's charge −3 a neighbouring Ga has moved into the vacant site and left its own, which makes another defect. So a level between such a charge and another joins two different defects. A cell of twice the area moves HSE06's energy of charge −3 by +0.19 eV, so the values aren't converged to better than that.", "HSE06": 1.12, "HISS": 1.44, "TASK": 0.58, "r²SCAN": 0.51}, {"member": "5.8 Å into the Al₀.₂₅Ga₀.₇₅N from interface 1, the metal face, (0001), of Al₀.₂₅Ga₀.₇₅N under Si₃N₄ (at Al88, which was bonded to four N)", "note": "In HSE06 these two charges are never the lowest together. In HSE06's charge +4, +3, +2 and +1 a neighbouring N has moved into the vacant site and left its own, which makes another defect. So a level between such a charge and another joins two different defects. In charge +2 the atoms ended in different forms in HSE06 and r²SCAN, so part of their difference is one of structure. ", "HSE06": 1.18, "HISS": 1.76, "TASK": 0.88, "r²SCAN": 0.56}], "agreement": {"margin": 0.05, "HISS against HSE06": {"on_each_member's_sign": {"agree": 3, "disagree": 0}, "on_each_pair's_order": {"agree": 2, "disagree": 1}, "mean_difference": 0.397, "mean_absolute_difference_as_percent_of_the_mean_size": 32.6, "mean_absolute_difference_in_changes_between_members_as_percent_of_their_mean_size": 126.1}, "TASK against HSE06": {"on_each_member's_sign": {"agree": 3, "disagree": 0}, "on_each_pair's_order": {"agree": 2, "disagree": 0, "too_close_to_tell": 1}, "mean_difference": -0.447, "mean_absolute_difference_as_percent_of_the_mean_size": 36.7, "mean_absolute_difference_in_changes_between_members_as_percent_of_their_mean_size": 104.3}, "r²SCAN against HSE06": {"on_each_member's_sign": {"agree": 3, "disagree": 0}, "on_each_pair's_order": {"agree": 2, "disagree": 0, "too_close_to_tell": 1}, "mean_difference": -0.6, "mean_absolute_difference_as_percent_of_the_mean_size": 49.3, "mean_absolute_difference_in_changes_between_members_as_percent_of_their_mean_size": 21.7}}}, {"quantity": "the level +3/+1, in eV over the valence edge of Al₀.₂₅Ga₀.₇₅N", "methods_and_checks": ["Plane-wave PAW DFT, with waves that fade out about a cutoff of 510 eV and end at 561, the one k-point (¼, ¼, ¼) and 0.01 eV of Gaussian smearing. The meta-GGA r²SCAN and the screened hybrid HSE06 each relaxed all the atoms, at a fixed lattice. Each cell is a periodic stack of 200 to 350 atoms or so, and a charge's images are corrected for in a model of layered dielectrics. Each charge has the lowest form that a search found near that site with the charge kept at the defect. Where a level lies outside the stack's gap, one of its charges is only metastable, and may lie several eV over a form that gives its carrier to the bands. A layer's band edges are calculated apart, in the same functional on a k-mesh, and lined up by the potential at its inner atoms. They are the bulk material's, and lack a thin layer's confinement, though a monolayer's are those of the lone sheet. A crystal's have r²SCAN's shift from spin–orbit coupling, which nothing else has, and a glass's lie in the tails of its bands. Against 10 measured levels of dangling bonds at Si and SiC under SiO₂, HSE06 was 0.58 eV off on average (28% of the gap). That failed our check, as it did no better between like cases than predicting no change. On Si its +1/0 levels were on average 0.31 eV too low (28%), and its 0/−1 levels 0.13 eV too high (12%). On SiC those of a C adatom over a second-layer C, which may not be the measured centre, were 2.01 eV too high (62%). On the hollow site, which was tried afterwards, its +1/0 level was 0.43 eV too low (13%), and its 0/−1 level 0.92 eV too high (28%). Against 46 measured levels of main-group defects in bulk crystals, placed in the middle of such stacks' channels, HSE06 gave a value for 43, and was 0.13 eV off on average (7% of the gap). That missed our marks, but beat predicting no change between like cases. Against 24 measured levels of transition metals placed likewise, HSE06 was 0.18 eV off on average (13% of the gap). That passed our check. Against 9 measured levels in insulators, which are less surely assigned, HSE06 gave a value for 7, and was 0.54 eV off on average (8% of the insulator's calculated gap), mostly too low. That missed our marks, but beat predicting no change between like cases. Against 36 measured valence offsets at insulators, HSE06 was 0.73 eV off on average (36% of their size), mostly too low. That missed our marks, but beat predicting no change between like cases. HSE06's isotropic hyperfine couplings were a median of 22% from 9 measured ones. That missed our marks, but beat predicting no change between like cases."], "members": [{"member": "1.4 Å into the Al₀.₂₅Ga₀.₇₅N from interface 2, the N face, (000-1), of Al₀.₂₅Ga₀.₇₅N under Si₃N₄ (at Al16, which was bonded to four N)", "note": "In HSE06 these atoms have left their sites in the clean stack, by up to 3.2 Å: in charge +3 and +2, N9; in charge +1 and 0, N1; in charge −1, −2 and −3, Si192. The energies and levels of such a charge include that rearrangement. In HSE06's charge −1, −2 and −3 the defect's rebonding has left N254 short of a bond, about 4 Å away and 1.6 Å into the amorphous Si₃N₄ from interface 2, the N face, (000-1), of Al₀.₂₅Ga₀.₇₅N under Si₃N₄. In charge −1 an unpaired electron is centred there. A carrier on such an atom counts as staying at the defect, but the place given and the model of the images don't follow it there. A cell of twice the area moves HSE06's energy of charge −2 by +0.29 eV and −3 by -0.21 eV, so the values aren't converged to better than that.", "HSE06": 1.29, "HISS": 1.51, "TASK": 0.76, "r²SCAN": 0.69}, {"member": "3.9 Å into the Al₀.₂₅Ga₀.₇₅N from interface 2, the N face, (000-1), of Al₀.₂₅Ga₀.₇₅N under Si₃N₄ (at Al50, which was bonded to four N)", "note": "In r²SCAN charge −2 lies 0.59 eV lower, by its relaxation alone, once the defect has moved to a site nearby, which isn't counted here. In HSE06's charge +3 and +2 a neighbouring N has moved into the vacant site and left its own, which makes another defect. So a level between such a charge and another joins two different defects. In HSE06's charge −3 a neighbouring Ga has moved into the vacant site and left its own, which makes another defect. So a level between such a charge and another joins two different defects. A cell of twice the area moves HSE06's energy of charge −3 by +0.19 eV, so the values aren't converged to better than that.", "HSE06": 1.03, "HISS": 1.16, "TASK": 0.24, "r²SCAN": 0.18}], "agreement": {"margin": 0.05, "HISS against HSE06": {"on_each_member's_sign": {"agree": 2, "disagree": 0}, "on_each_pair's_order": {"agree": 1, "disagree": 0}, "mean_difference": 0.175, "mean_absolute_difference_as_percent_of_the_mean_size": 15.1, "mean_absolute_difference_in_changes_between_members_as_percent_of_their_mean_size": 34.6}, "TASK against HSE06": {"on_each_member's_sign": {"agree": 2, "disagree": 0}, "on_each_pair's_order": {"agree": 1, "disagree": 0}, "mean_difference": -0.66, "mean_absolute_difference_as_percent_of_the_mean_size": 56.9, "mean_absolute_difference_in_changes_between_members_as_percent_of_their_mean_size": 100.0}, "r²SCAN against HSE06": {"on_each_member's_sign": {"agree": 2, "disagree": 0}, "on_each_pair's_order": {"agree": 1, "disagree": 0}, "mean_difference": -0.725, "mean_absolute_difference_as_percent_of_the_mean_size": 62.5, "mean_absolute_difference_in_changes_between_members_as_percent_of_their_mean_size": 96.2}}}, {"quantity": "the level +2/+1, in eV over the valence edge of Al₀.₂₅Ga₀.₇₅N", "methods_and_checks": ["Plane-wave PAW DFT, with waves that fade out about a cutoff of 510 eV and end at 561, the one k-point (¼, ¼, ¼) and 0.01 eV of Gaussian smearing. The meta-GGA r²SCAN and the screened hybrid HSE06 each relaxed all the atoms, at a fixed lattice. Each cell is a periodic stack of 200 to 350 atoms or so, and a charge's images are corrected for in a model of layered dielectrics. Each charge has the lowest form that a search found near that site with the charge kept at the defect. Where a level lies outside the stack's gap, one of its charges is only metastable, and may lie several eV over a form that gives its carrier to the bands. A layer's band edges are calculated apart, in the same functional on a k-mesh, and lined up by the potential at its inner atoms. They are the bulk material's, and lack a thin layer's confinement, though a monolayer's are those of the lone sheet. A crystal's have r²SCAN's shift from spin–orbit coupling, which nothing else has, and a glass's lie in the tails of its bands. Against 10 measured levels of dangling bonds at Si and SiC under SiO₂, HSE06 was 0.58 eV off on average (28% of the gap). That failed our check, as it did no better between like cases than predicting no change. On Si its +1/0 levels were on average 0.31 eV too low (28%), and its 0/−1 levels 0.13 eV too high (12%). On SiC those of a C adatom over a second-layer C, which may not be the measured centre, were 2.01 eV too high (62%). On the hollow site, which was tried afterwards, its +1/0 level was 0.43 eV too low (13%), and its 0/−1 level 0.92 eV too high (28%). Against 46 measured levels of main-group defects in bulk crystals, placed in the middle of such stacks' channels, HSE06 gave a value for 43, and was 0.13 eV off on average (7% of the gap). That missed our marks, but beat predicting no change between like cases. Against 24 measured levels of transition metals placed likewise, HSE06 was 0.18 eV off on average (13% of the gap). That passed our check. Against 9 measured levels in insulators, which are less surely assigned, HSE06 gave a value for 7, and was 0.54 eV off on average (8% of the insulator's calculated gap), mostly too low. That missed our marks, but beat predicting no change between like cases. Against 36 measured valence offsets at insulators, HSE06 was 0.73 eV off on average (36% of their size), mostly too low. That missed our marks, but beat predicting no change between like cases. HSE06's isotropic hyperfine couplings were a median of 22% from 9 measured ones. That missed our marks, but beat predicting no change between like cases."], "members": [{"member": "1.4 Å into the Al₀.₂₅Ga₀.₇₅N from interface 2, the N face, (000-1), of Al₀.₂₅Ga₀.₇₅N under Si₃N₄ (at Al16, which was bonded to four N)", "note": "In HSE06 these two charges are never the lowest together. In HSE06 these atoms have left their sites in the clean stack, by up to 3.2 Å: in charge +3 and +2, N9; in charge +1 and 0, N1; in charge −1, −2 and −3, Si192. The energies and levels of such a charge include that rearrangement. In HSE06's charge −1, −2 and −3 the defect's rebonding has left N254 short of a bond, about 4 Å away and 1.6 Å into the amorphous Si₃N₄ from interface 2, the N face, (000-1), of Al₀.₂₅Ga₀.₇₅N under Si₃N₄. In charge −1 an unpaired electron is centred there. A carrier on such an atom counts as staying at the defect, but the place given and the model of the images don't follow it there. A cell of twice the area moves HSE06's energy of charge −2 by +0.29 eV and −3 by -0.21 eV, so the values aren't converged to better than that.", "HSE06": 1.23, "HISS": 1.38, "TASK": 0.67, "r²SCAN": 0.59}, {"member": "3.9 Å into the Al₀.₂₅Ga₀.₇₅N from interface 2, the N face, (000-1), of Al₀.₂₅Ga₀.₇₅N under Si₃N₄ (at Al50, which was bonded to four N)", "note": "In HSE06 these two charges are never the lowest together. In r²SCAN charge −2 lies 0.59 eV lower, by its relaxation alone, once the defect has moved to a site nearby, which isn't counted here. In HSE06's charge +3 and +2 a neighbouring N has moved into the vacant site and left its own, which makes another defect. So a level between such a charge and another joins two different defects. In HSE06's charge −3 a neighbouring Ga has moved into the vacant site and left its own, which makes another defect. So a level between such a charge and another joins two different defects. A cell of twice the area moves HSE06's energy of charge −3 by +0.19 eV, so the values aren't converged to better than that.", "HSE06": 0.95, "HISS": 0.88, "TASK": -0.09, "r²SCAN": -0.14}, {"member": "5.8 Å into the Al₀.₂₅Ga₀.₇₅N from interface 1, the metal face, (0001), of Al₀.₂₅Ga₀.₇₅N under Si₃N₄ (at Al88, which was bonded to four N)", "note": "In HSE06 these two charges are never the lowest together. In HSE06's charge +4, +3, +2 and +1 a neighbouring N has moved into the vacant site and left its own, which makes another defect. So a level between such a charge and another joins two different defects. In charge +2 the atoms ended in different forms in HSE06 and r²SCAN, so part of their difference is one of structure. ", "HSE06": 1.03, "HISS": 1.37, "TASK": 0.27, "r²SCAN": 0.42}], "agreement": {"margin": 0.05, "HISS against HSE06": {"on_each_member's_sign": {"agree": 3, "disagree": 0}, "on_each_pair's_order": {"agree": 2, "disagree": 0, "too_close_to_tell": 1}, "mean_difference": 0.14, "mean_absolute_difference_as_percent_of_the_mean_size": 17.4, "mean_absolute_difference_in_changes_between_members_as_percent_of_their_mean_size": 146.4}, "TASK against HSE06": {"on_each_member's_sign": {"agree": 2, "disagree": 1}, "on_each_pair's_order": {"agree": 3, "disagree": 0}, "mean_difference": -0.787, "mean_absolute_difference_as_percent_of_the_mean_size": 73.5, "mean_absolute_difference_in_changes_between_members_as_percent_of_their_mean_size": 171.4}, "r²SCAN against HSE06": {"on_each_member's_sign": {"agree": 2, "disagree": 1}, "on_each_pair's_order": {"agree": 3, "disagree": 0}, "mean_difference": -0.78, "mean_absolute_difference_as_percent_of_the_mean_size": 72.9, "mean_absolute_difference_in_changes_between_members_as_percent_of_their_mean_size": 171.4}}}, {"quantity": "the level +1/0, in eV over the valence edge of Al₀.₂₅Ga₀.₇₅N", "methods_and_checks": ["Plane-wave PAW DFT, with waves that fade out about a cutoff of 510 eV and end at 561, the one k-point (¼, ¼, ¼) and 0.01 eV of Gaussian smearing. The meta-GGA r²SCAN and the screened hybrid HSE06 each relaxed all the atoms, at a fixed lattice. Each cell is a periodic stack of 200 to 350 atoms or so, and a charge's images are corrected for in a model of layered dielectrics. Each charge has the lowest form that a search found near that site with the charge kept at the defect. Where a level lies outside the stack's gap, one of its charges is only metastable, and may lie several eV over a form that gives its carrier to the bands. A layer's band edges are calculated apart, in the same functional on a k-mesh, and lined up by the potential at its inner atoms. They are the bulk material's, and lack a thin layer's confinement, though a monolayer's are those of the lone sheet. A crystal's have r²SCAN's shift from spin–orbit coupling, which nothing else has, and a glass's lie in the tails of its bands. Against 10 measured levels of dangling bonds at Si and SiC under SiO₂, HSE06 was 0.58 eV off on average (28% of the gap). That failed our check, as it did no better between like cases than predicting no change. On Si its +1/0 levels were on average 0.31 eV too low (28%), and its 0/−1 levels 0.13 eV too high (12%). On SiC those of a C adatom over a second-layer C, which may not be the measured centre, were 2.01 eV too high (62%). On the hollow site, which was tried afterwards, its +1/0 level was 0.43 eV too low (13%), and its 0/−1 level 0.92 eV too high (28%). Against 46 measured levels of main-group defects in bulk crystals, placed in the middle of such stacks' channels, HSE06 gave a value for 43, and was 0.13 eV off on average (7% of the gap). That missed our marks, but beat predicting no change between like cases. Against 24 measured levels of transition metals placed likewise, HSE06 was 0.18 eV off on average (13% of the gap). That passed our check. Against 9 measured levels in insulators, which are less surely assigned, HSE06 gave a value for 7, and was 0.54 eV off on average (8% of the insulator's calculated gap), mostly too low. That missed our marks, but beat predicting no change between like cases. Against 36 measured valence offsets at insulators, HSE06 was 0.73 eV off on average (36% of their size), mostly too low. That missed our marks, but beat predicting no change between like cases. HSE06's isotropic hyperfine couplings were a median of 22% from 9 measured ones. That missed our marks, but beat predicting no change between like cases."], "members": [{"member": "1.4 Å into the Al₀.₂₅Ga₀.₇₅N from interface 2, the N face, (000-1), of Al₀.₂₅Ga₀.₇₅N under Si₃N₄ (at Al16, which was bonded to four N)", "note": "In HSE06 these two charges are never the lowest together. In HSE06 these atoms have left their sites in the clean stack, by up to 3.2 Å: in charge +3 and +2, N9; in charge +1 and 0, N1; in charge −1, −2 and −3, Si192. The energies and levels of such a charge include that rearrangement. In HSE06's charge −1, −2 and −3 the defect's rebonding has left N254 short of a bond, about 4 Å away and 1.6 Å into the amorphous Si₃N₄ from interface 2, the N face, (000-1), of Al₀.₂₅Ga₀.₇₅N under Si₃N₄. In charge −1 an unpaired electron is centred there. A carrier on such an atom counts as staying at the defect, but the place given and the model of the images don't follow it there. A cell of twice the area moves HSE06's energy of charge −2 by +0.29 eV and −3 by -0.21 eV, so the values aren't converged to better than that.", "HSE06": 2.09, "HISS": 2.46, "TASK": 1.3, "r²SCAN": 1.35}, {"member": "3.9 Å into the Al₀.₂₅Ga₀.₇₅N from interface 2, the N face, (000-1), of Al₀.₂₅Ga₀.₇₅N under Si₃N₄ (at Al50, which was bonded to four N)", "note": "In r²SCAN charge −2 lies 0.59 eV lower, by its relaxation alone, once the defect has moved to a site nearby, which isn't counted here. In HSE06's charge +3 and +2 a neighbouring N has moved into the vacant site and left its own, which makes another defect. So a level between such a charge and another joins two different defects. In HSE06's charge −3 a neighbouring Ga has moved into the vacant site and left its own, which makes another defect. So a level between such a charge and another joins two different defects. A cell of twice the area moves HSE06's energy of charge −3 by +0.19 eV, so the values aren't converged to better than that.", "HSE06": 1.07, "HISS": 1.42, "TASK": 0.53, "r²SCAN": 0.57}, {"member": "5.8 Å into the Al₀.₂₅Ga₀.₇₅N from interface 1, the metal face, (0001), of Al₀.₂₅Ga₀.₇₅N under Si₃N₄ (at Al88, which was bonded to four N)", "note": "In HSE06 these two charges are never the lowest together. In HSE06's charge +4, +3, +2 and +1 a neighbouring N has moved into the vacant site and left its own, which makes another defect. So a level between such a charge and another joins two different defects. In charge +2 the atoms ended in different forms in HSE06 and r²SCAN, so part of their difference is one of structure. ", "HSE06": 1.05, "HISS": 0.97, "TASK": -0.18, "r²SCAN": 0.03}], "agreement": {"margin": 0.05, "HISS against HSE06": {"on_each_member's_sign": {"agree": 3, "disagree": 0}, "on_each_pair's_order": {"agree": 2, "disagree": 0, "too_close_to_tell": 1}, "mean_difference": 0.213, "mean_absolute_difference_as_percent_of_the_mean_size": 19.0, "mean_absolute_difference_in_changes_between_members_as_percent_of_their_mean_size": 43.3}, "TASK against HSE06": {"on_each_member's_sign": {"agree": 2, "disagree": 1}, "on_each_pair's_order": {"agree": 2, "disagree": 0, "too_close_to_tell": 1}, "mean_difference": -0.853, "mean_absolute_difference_as_percent_of_the_mean_size": 60.8, "mean_absolute_difference_in_changes_between_members_as_percent_of_their_mean_size": 66.3}, "r²SCAN against HSE06": {"on_each_member's_sign": {"agree": 2, "disagree": 0, "too_close_to_tell": 1}, "on_each_pair's_order": {"agree": 2, "disagree": 0, "too_close_to_tell": 1}, "mean_difference": -0.753, "mean_absolute_difference_as_percent_of_the_mean_size": 53.7, "mean_absolute_difference_in_changes_between_members_as_percent_of_their_mean_size": 50.0}}}, {"quantity": "the level 0/−1, in eV over the valence edge of Al₀.₂₅Ga₀.₇₅N", "methods_and_checks": ["Plane-wave PAW DFT, with waves that fade out about a cutoff of 510 eV and end at 561, the one k-point (¼, ¼, ¼) and 0.01 eV of Gaussian smearing. The meta-GGA r²SCAN and the screened hybrid HSE06 each relaxed all the atoms, at a fixed lattice. Each cell is a periodic stack of 200 to 350 atoms or so, and a charge's images are corrected for in a model of layered dielectrics. Each charge has the lowest form that a search found near that site with the charge kept at the defect. Where a level lies outside the stack's gap, one of its charges is only metastable, and may lie several eV over a form that gives its carrier to the bands. A layer's band edges are calculated apart, in the same functional on a k-mesh, and lined up by the potential at its inner atoms. They are the bulk material's, and lack a thin layer's confinement, though a monolayer's are those of the lone sheet. A crystal's have r²SCAN's shift from spin–orbit coupling, which nothing else has, and a glass's lie in the tails of its bands. Against 10 measured levels of dangling bonds at Si and SiC under SiO₂, HSE06 was 0.58 eV off on average (28% of the gap). That failed our check, as it did no better between like cases than predicting no change. On Si its +1/0 levels were on average 0.31 eV too low (28%), and its 0/−1 levels 0.13 eV too high (12%). On SiC those of a C adatom over a second-layer C, which may not be the measured centre, were 2.01 eV too high (62%). On the hollow site, which was tried afterwards, its +1/0 level was 0.43 eV too low (13%), and its 0/−1 level 0.92 eV too high (28%). Against 46 measured levels of main-group defects in bulk crystals, placed in the middle of such stacks' channels, HSE06 gave a value for 43, and was 0.13 eV off on average (7% of the gap). That missed our marks, but beat predicting no change between like cases. Against 24 measured levels of transition metals placed likewise, HSE06 was 0.18 eV off on average (13% of the gap). That passed our check. Against 9 measured levels in insulators, which are less surely assigned, HSE06 gave a value for 7, and was 0.54 eV off on average (8% of the insulator's calculated gap), mostly too low. That missed our marks, but beat predicting no change between like cases. Against 36 measured valence offsets at insulators, HSE06 was 0.73 eV off on average (36% of their size), mostly too low. That missed our marks, but beat predicting no change between like cases. HSE06's isotropic hyperfine couplings were a median of 22% from 9 measured ones. That missed our marks, but beat predicting no change between like cases."], "members": [{"member": "1.4 Å into the Al₀.₂₅Ga₀.₇₅N from interface 2, the N face, (000-1), of Al₀.₂₅Ga₀.₇₅N under Si₃N₄ (at Al16, which was bonded to four N)", "note": "In HSE06 these two charges are never the lowest together. In HSE06 these atoms have left their sites in the clean stack, by up to 3.2 Å: in charge +3 and +2, N9; in charge +1 and 0, N1; in charge −1, −2 and −3, Si192. The energies and levels of such a charge include that rearrangement. In HSE06's charge −1, −2 and −3 the defect's rebonding has left N254 short of a bond, about 4 Å away and 1.6 Å into the amorphous Si₃N₄ from interface 2, the N face, (000-1), of Al₀.₂₅Ga₀.₇₅N under Si₃N₄. In charge −1 an unpaired electron is centred there. A carrier on such an atom counts as staying at the defect, but the place given and the model of the images don't follow it there. A cell of twice the area moves HSE06's energy of charge −2 by +0.29 eV and −3 by -0.21 eV, so the values aren't converged to better than that.", "HSE06": 1.81, "HISS": 2.45, "TASK": 0.63, "r²SCAN": 0.89}, {"member": "3.9 Å into the Al₀.₂₅Ga₀.₇₅N from interface 2, the N face, (000-1), of Al₀.₂₅Ga₀.₇₅N under Si₃N₄ (at Al50, which was bonded to four N)", "note": "In r²SCAN charge −2 lies 0.59 eV lower, by its relaxation alone, once the defect has moved to a site nearby, which isn't counted here. In HSE06's charge +3 and +2 a neighbouring N has moved into the vacant site and left its own, which makes another defect. So a level between such a charge and another joins two different defects. In HSE06's charge −3 a neighbouring Ga has moved into the vacant site and left its own, which makes another defect. So a level between such a charge and another joins two different defects. A cell of twice the area moves HSE06's energy of charge −3 by +0.19 eV, so the values aren't converged to better than that.", "HSE06": 1.58, "HISS": 2.02, "TASK": 1.02, "r²SCAN": 1.11}, {"member": "5.8 Å into the Al₀.₂₅Ga₀.₇₅N from interface 1, the metal face, (0001), of Al₀.₂₅Ga₀.₇₅N under Si₃N₄ (at Al88, which was bonded to four N)", "note": "In HSE06's charge +4, +3, +2 and +1 a neighbouring N has moved into the vacant site and left its own, which makes another defect. So a level between such a charge and another joins two different defects. In charge +2 the atoms ended in different forms in HSE06 and r²SCAN, so part of their difference is one of structure. ", "HSE06": 1.5, "HISS": 1.78, "TASK": 1.01, "r²SCAN": 1.06}], "agreement": {"margin": 0.05, "HISS against HSE06": {"on_each_member's_sign": {"agree": 3, "disagree": 0}, "on_each_pair's_order": {"agree": 3, "disagree": 0}, "mean_difference": 0.453, "mean_absolute_difference_as_percent_of_the_mean_size": 27.8, "mean_absolute_difference_in_changes_between_members_as_percent_of_their_mean_size": 116.1}, "TASK against HSE06": {"on_each_member's_sign": {"agree": 3, "disagree": 0}, "on_each_pair's_order": {"agree": 0, "disagree": 2, "too_close_to_tell": 1}, "mean_difference": -0.743, "mean_absolute_difference_as_percent_of_the_mean_size": 45.6, "mean_absolute_difference_in_changes_between_members_as_percent_of_their_mean_size": 222.6}, "r²SCAN against HSE06": {"on_each_member's_sign": {"agree": 3, "disagree": 0}, "on_each_pair's_order": {"agree": 0, "disagree": 2, "too_close_to_tell": 1}, "mean_difference": -0.61, "mean_absolute_difference_as_percent_of_the_mean_size": 37.4, "mean_absolute_difference_in_changes_between_members_as_percent_of_their_mean_size": 154.8}}}, {"quantity": "the level −1/−2, in eV over the valence edge of Al₀.₂₅Ga₀.₇₅N", "methods_and_checks": ["Plane-wave PAW DFT, with waves that fade out about a cutoff of 510 eV and end at 561, the one k-point (¼, ¼, ¼) and 0.01 eV of Gaussian smearing. The meta-GGA r²SCAN and the screened hybrid HSE06 each relaxed all the atoms, at a fixed lattice. Each cell is a periodic stack of 200 to 350 atoms or so, and a charge's images are corrected for in a model of layered dielectrics. Each charge has the lowest form that a search found near that site with the charge kept at the defect. Where a level lies outside the stack's gap, one of its charges is only metastable, and may lie several eV over a form that gives its carrier to the bands. A layer's band edges are calculated apart, in the same functional on a k-mesh, and lined up by the potential at its inner atoms. They are the bulk material's, and lack a thin layer's confinement, though a monolayer's are those of the lone sheet. A crystal's have r²SCAN's shift from spin–orbit coupling, which nothing else has, and a glass's lie in the tails of its bands. Against 10 measured levels of dangling bonds at Si and SiC under SiO₂, HSE06 was 0.58 eV off on average (28% of the gap). That failed our check, as it did no better between like cases than predicting no change. On Si its +1/0 levels were on average 0.31 eV too low (28%), and its 0/−1 levels 0.13 eV too high (12%). On SiC those of a C adatom over a second-layer C, which may not be the measured centre, were 2.01 eV too high (62%). On the hollow site, which was tried afterwards, its +1/0 level was 0.43 eV too low (13%), and its 0/−1 level 0.92 eV too high (28%). Against 46 measured levels of main-group defects in bulk crystals, placed in the middle of such stacks' channels, HSE06 gave a value for 43, and was 0.13 eV off on average (7% of the gap). That missed our marks, but beat predicting no change between like cases. Against 24 measured levels of transition metals placed likewise, HSE06 was 0.18 eV off on average (13% of the gap). That passed our check. Against 9 measured levels in insulators, which are less surely assigned, HSE06 gave a value for 7, and was 0.54 eV off on average (8% of the insulator's calculated gap), mostly too low. That missed our marks, but beat predicting no change between like cases. Against 36 measured valence offsets at insulators, HSE06 was 0.73 eV off on average (36% of their size), mostly too low. That missed our marks, but beat predicting no change between like cases. HSE06's isotropic hyperfine couplings were a median of 22% from 9 measured ones. That missed our marks, but beat predicting no change between like cases."], "members": [{"member": "1.4 Å into the Al₀.₂₅Ga₀.₇₅N from interface 2, the N face, (000-1), of Al₀.₂₅Ga₀.₇₅N under Si₃N₄ (at Al16, which was bonded to four N)", "note": "In HSE06 these atoms have left their sites in the clean stack, by up to 3.2 Å: in charge +3 and +2, N9; in charge +1 and 0, N1; in charge −1, −2 and −3, Si192. The energies and levels of such a charge include that rearrangement. In HSE06's charge −1, −2 and −3 the defect's rebonding has left N254 short of a bond, about 4 Å away and 1.6 Å into the amorphous Si₃N₄ from interface 2, the N face, (000-1), of Al₀.₂₅Ga₀.₇₅N under Si₃N₄. In charge −1 an unpaired electron is centred there. A carrier on such an atom counts as staying at the defect, but the place given and the model of the images don't follow it there. A cell of twice the area moves HSE06's energy of charge −2 by +0.29 eV and −3 by -0.21 eV, so the values aren't converged to better than that.", "HSE06": 2.11, "HISS": 2.58, "TASK": 1.6, "r²SCAN": 1.59}, {"member": "3.9 Å into the Al₀.₂₅Ga₀.₇₅N from interface 2, the N face, (000-1), of Al₀.₂₅Ga₀.₇₅N under Si₃N₄ (at Al50, which was bonded to four N)", "note": "In r²SCAN charge −2 lies 0.59 eV lower, by its relaxation alone, once the defect has moved to a site nearby, which isn't counted here. In HSE06's charge +3 and +2 a neighbouring N has moved into the vacant site and left its own, which makes another defect. So a level between such a charge and another joins two different defects. In HSE06's charge −3 a neighbouring Ga has moved into the vacant site and left its own, which makes another defect. So a level between such a charge and another joins two different defects. A cell of twice the area moves HSE06's energy of charge −3 by +0.19 eV, so the values aren't converged to better than that.", "HSE06": 2.13, "HISS": 2.63, "TASK": 1.61, "r²SCAN": 1.64}, {"member": "5.8 Å into the Al₀.₂₅Ga₀.₇₅N from interface 1, the metal face, (0001), of Al₀.₂₅Ga₀.₇₅N under Si₃N₄ (at Al88, which was bonded to four N)", "note": "In HSE06's charge +4, +3, +2 and +1 a neighbouring N has moved into the vacant site and left its own, which makes another defect. So a level between such a charge and another joins two different defects. In charge +2 the atoms ended in different forms in HSE06 and r²SCAN, so part of their difference is one of structure. ", "HSE06": 1.88, "HISS": 2.35, "TASK": 1.42, "r²SCAN": 1.43}], "agreement": {"margin": 0.05, "HISS against HSE06": {"on_each_member's_sign": {"agree": 3, "disagree": 0}, "on_each_pair's_order": {"agree": 2, "disagree": 0, "too_close_to_tell": 1}, "mean_difference": 0.48, "mean_absolute_difference_as_percent_of_the_mean_size": 23.5, "mean_absolute_difference_in_changes_between_members_as_percent_of_their_mean_size": 12.0}, "TASK against HSE06": {"on_each_member's_sign": {"agree": 3, "disagree": 0}, "on_each_pair's_order": {"agree": 2, "disagree": 0, "too_close_to_tell": 1}, "mean_difference": -0.497, "mean_absolute_difference_as_percent_of_the_mean_size": 24.3, "mean_absolute_difference_in_changes_between_members_as_percent_of_their_mean_size": 24.0}, "r²SCAN against HSE06": {"on_each_member's_sign": {"agree": 3, "disagree": 0}, "on_each_pair's_order": {"agree": 2, "disagree": 0, "too_close_to_tell": 1}, "mean_difference": -0.487, "mean_absolute_difference_as_percent_of_the_mean_size": 23.9, "mean_absolute_difference_in_changes_between_members_as_percent_of_their_mean_size": 28.0}}}, {"quantity": "the level −2/−3, in eV over the valence edge of Al₀.₂₅Ga₀.₇₅N", "methods_and_checks": ["Plane-wave PAW DFT, with waves that fade out about a cutoff of 510 eV and end at 561, the one k-point (¼, ¼, ¼) and 0.01 eV of Gaussian smearing. The meta-GGA r²SCAN and the screened hybrid HSE06 each relaxed all the atoms, at a fixed lattice. Each cell is a periodic stack of 200 to 350 atoms or so, and a charge's images are corrected for in a model of layered dielectrics. Each charge has the lowest form that a search found near that site with the charge kept at the defect. Where a level lies outside the stack's gap, one of its charges is only metastable, and may lie several eV over a form that gives its carrier to the bands. A layer's band edges are calculated apart, in the same functional on a k-mesh, and lined up by the potential at its inner atoms. They are the bulk material's, and lack a thin layer's confinement, though a monolayer's are those of the lone sheet. A crystal's have r²SCAN's shift from spin–orbit coupling, which nothing else has, and a glass's lie in the tails of its bands. Against 10 measured levels of dangling bonds at Si and SiC under SiO₂, HSE06 was 0.58 eV off on average (28% of the gap). That failed our check, as it did no better between like cases than predicting no change. On Si its +1/0 levels were on average 0.31 eV too low (28%), and its 0/−1 levels 0.13 eV too high (12%). On SiC those of a C adatom over a second-layer C, which may not be the measured centre, were 2.01 eV too high (62%). On the hollow site, which was tried afterwards, its +1/0 level was 0.43 eV too low (13%), and its 0/−1 level 0.92 eV too high (28%). Against 46 measured levels of main-group defects in bulk crystals, placed in the middle of such stacks' channels, HSE06 gave a value for 43, and was 0.13 eV off on average (7% of the gap). That missed our marks, but beat predicting no change between like cases. Against 24 measured levels of transition metals placed likewise, HSE06 was 0.18 eV off on average (13% of the gap). That passed our check. Against 9 measured levels in insulators, which are less surely assigned, HSE06 gave a value for 7, and was 0.54 eV off on average (8% of the insulator's calculated gap), mostly too low. That missed our marks, but beat predicting no change between like cases. Against 36 measured valence offsets at insulators, HSE06 was 0.73 eV off on average (36% of their size), mostly too low. That missed our marks, but beat predicting no change between like cases. HSE06's isotropic hyperfine couplings were a median of 22% from 9 measured ones. That missed our marks, but beat predicting no change between like cases."], "members": [{"member": "1.4 Å into the Al₀.₂₅Ga₀.₇₅N from interface 2, the N face, (000-1), of Al₀.₂₅Ga₀.₇₅N under Si₃N₄ (at Al16, which was bonded to four N)", "note": "In HSE06 these atoms have left their sites in the clean stack, by up to 3.2 Å: in charge +3 and +2, N9; in charge +1 and 0, N1; in charge −1, −2 and −3, Si192. The energies and levels of such a charge include that rearrangement. In HSE06's charge −1, −2 and −3 the defect's rebonding has left N254 short of a bond, about 4 Å away and 1.6 Å into the amorphous Si₃N₄ from interface 2, the N face, (000-1), of Al₀.₂₅Ga₀.₇₅N under Si₃N₄. In charge −1 an unpaired electron is centred there. A carrier on such an atom counts as staying at the defect, but the place given and the model of the images don't follow it there. A cell of twice the area moves HSE06's energy of charge −2 by +0.29 eV and −3 by -0.21 eV, so the values aren't converged to better than that.", "HSE06": 2.33, "HISS": 2.74, "TASK": 1.88, "r²SCAN": 1.87}, {"member": "3.9 Å into the Al₀.₂₅Ga₀.₇₅N from interface 2, the N face, (000-1), of Al₀.₂₅Ga₀.₇₅N under Si₃N₄ (at Al50, which was bonded to four N)", "note": "In r²SCAN charge −2 lies 0.59 eV lower, by its relaxation alone, once the defect has moved to a site nearby, which isn't counted here. In HSE06's charge +3 and +2 a neighbouring N has moved into the vacant site and left its own, which makes another defect. So a level between such a charge and another joins two different defects. In HSE06's charge −3 a neighbouring Ga has moved into the vacant site and left its own, which makes another defect. So a level between such a charge and another joins two different defects. A cell of twice the area moves HSE06's energy of charge −3 by +0.19 eV, so the values aren't converged to better than that.", "HSE06": 2.37, "HISS": 2.92, "TASK": 1.94, "r²SCAN": 1.93}, {"member": "5.8 Å into the Al₀.₂₅Ga₀.₇₅N from interface 1, the metal face, (0001), of Al₀.₂₅Ga₀.₇₅N under Si₃N₄ (at Al88, which was bonded to four N)", "note": "In HSE06's charge +4, +3, +2 and +1 a neighbouring N has moved into the vacant site and left its own, which makes another defect. So a level between such a charge and another joins two different defects. In charge +2 the atoms ended in different forms in HSE06 and r²SCAN, so part of their difference is one of structure. ", "HSE06": 2.33, "HISS": 2.84, "TASK": 1.86, "r²SCAN": 1.83}], "agreement": {"margin": 0.05, "HISS against HSE06": {"on_each_member's_sign": {"agree": 3, "disagree": 0}, "on_each_pair's_order": {"agree": 0, "disagree": 0, "too_close_to_tell": 3}, "mean_difference": 0.49, "mean_absolute_difference_as_percent_of_the_mean_size": 20.9, "mean_absolute_difference_in_changes_between_members_as_percent_of_their_mean_size": null}, "TASK against HSE06": {"on_each_member's_sign": {"agree": 3, "disagree": 0}, "on_each_pair's_order": {"agree": 0, "disagree": 0, "too_close_to_tell": 3}, "mean_difference": -0.45, "mean_absolute_difference_as_percent_of_the_mean_size": 19.2, "mean_absolute_difference_in_changes_between_members_as_percent_of_their_mean_size": null}, "r²SCAN against HSE06": {"on_each_member's_sign": {"agree": 3, "disagree": 0}, "on_each_pair's_order": {"agree": 0, "disagree": 0, "too_close_to_tell": 3}, "mean_difference": -0.467, "mean_absolute_difference_as_percent_of_the_mean_size": 19.9, "mean_absolute_difference_in_changes_between_members_as_percent_of_their_mean_size": null}}}, {"quantity": "the formation energy of charge +3, in eV, with atoms exchanged with their elements and the Fermi level at the valence edge of Al₀.₂₅Ga₀.₇₅N", "methods_and_checks": ["Plane-wave PAW DFT, with waves that fade out about a cutoff of 510 eV and end at 561, the one k-point (¼, ¼, ¼) and 0.01 eV of Gaussian smearing. The meta-GGA r²SCAN and the screened hybrid HSE06 each relaxed all the atoms, at a fixed lattice. Each cell is a periodic stack of 200 to 350 atoms or so, and a charge's images are corrected for in a model of layered dielectrics. Each charge has the lowest form that a search found near that site with the charge kept at the defect. Where a level lies outside the stack's gap, one of its charges is only metastable, and may lie several eV over a form that gives its carrier to the bands. A layer's band edges are calculated apart, in the same functional on a k-mesh, and lined up by the potential at its inner atoms. They are the bulk material's, and lack a thin layer's confinement, though a monolayer's are those of the lone sheet. A crystal's have r²SCAN's shift from spin–orbit coupling, which nothing else has, and a glass's lie in the tails of its bands. Against 10 measured levels of dangling bonds at Si and SiC under SiO₂, HSE06 was 0.58 eV off on average (28% of the gap). That failed our check, as it did no better between like cases than predicting no change. On Si its +1/0 levels were on average 0.31 eV too low (28%), and its 0/−1 levels 0.13 eV too high (12%). On SiC those of a C adatom over a second-layer C, which may not be the measured centre, were 2.01 eV too high (62%). On the hollow site, which was tried afterwards, its +1/0 level was 0.43 eV too low (13%), and its 0/−1 level 0.92 eV too high (28%). Against 46 measured levels of main-group defects in bulk crystals, placed in the middle of such stacks' channels, HSE06 gave a value for 43, and was 0.13 eV off on average (7% of the gap). That missed our marks, but beat predicting no change between like cases. Against 24 measured levels of transition metals placed likewise, HSE06 was 0.18 eV off on average (13% of the gap). That passed our check. Against 9 measured levels in insulators, which are less surely assigned, HSE06 gave a value for 7, and was 0.54 eV off on average (8% of the insulator's calculated gap), mostly too low. That missed our marks, but beat predicting no change between like cases. Against 36 measured valence offsets at insulators, HSE06 was 0.73 eV off on average (36% of their size), mostly too low. That missed our marks, but beat predicting no change between like cases. HSE06's isotropic hyperfine couplings were a median of 22% from 9 measured ones. That missed our marks, but beat predicting no change between like cases."], "members": [{"member": "1.4 Å into the Al₀.₂₅Ga₀.₇₅N from interface 2, the N face, (000-1), of Al₀.₂₅Ga₀.₇₅N under Si₃N₄ (at Al16, which was bonded to four N)", "note": "In HSE06 these atoms have left their sites in the clean stack, by up to 3.2 Å: in charge +3 and +2, N9; in charge +1 and 0, N1; in charge −1, −2 and −3, Si192. The energies and levels of such a charge include that rearrangement. In HSE06's charge −1, −2 and −3 the defect's rebonding has left N254 short of a bond, about 4 Å away and 1.6 Å into the amorphous Si₃N₄ from interface 2, the N face, (000-1), of Al₀.₂₅Ga₀.₇₅N under Si₃N₄. In charge −1 an unpaired electron is centred there. A carrier on such an atom counts as staying at the defect, but the place given and the model of the images don't follow it there. A cell of twice the area moves HSE06's energy of charge −2 by +0.29 eV and −3 by -0.21 eV, so the values aren't converged to better than that.", "HSE06": 3.79, "HISS": 3.24, "r²SCAN": 5.82}, {"member": "3.9 Å into the Al₀.₂₅Ga₀.₇₅N from interface 2, the N face, (000-1), of Al₀.₂₅Ga₀.₇₅N under Si₃N₄ (at Al50, which was bonded to four N)", "note": "In r²SCAN charge −2 lies 0.59 eV lower, by its relaxation alone, once the defect has moved to a site nearby, which isn't counted here. In HSE06's charge +3 and +2 a neighbouring N has moved into the vacant site and left its own, which makes another defect. So a level between such a charge and another joins two different defects. In HSE06's charge −3 a neighbouring Ga has moved into the vacant site and left its own, which makes another defect. So a level between such a charge and another joins two different defects. A cell of twice the area moves HSE06's energy of charge −3 by +0.19 eV, so the values aren't converged to better than that.", "HSE06": 6.29, "HISS": 5.85, "r²SCAN": 8.17}, {"member": "5.8 Å into the Al₀.₂₅Ga₀.₇₅N from interface 1, the metal face, (0001), of Al₀.₂₅Ga₀.₇₅N under Si₃N₄ (at Al88, which was bonded to four N)", "note": "In HSE06's charge +4, +3, +2 and +1 a neighbouring N has moved into the vacant site and left its own, which makes another defect. So a level between such a charge and another joins two different defects. In charge +2 the atoms ended in different forms in HSE06 and r²SCAN, so part of their difference is one of structure. ", "HSE06": 6.44, "HISS": 6.0, "r²SCAN": 8.32}], "agreement": {"margin": 0.05, "all methods": {"on_each_member's_sign": {"agree": 3, "disagree": 0}, "on_each_pair's_order": {"agree": 3, "disagree": 0}}, "HISS against HSE06": {"on_each_member's_sign": {"agree": 3, "disagree": 0}, "on_each_pair's_order": {"agree": 3, "disagree": 0}, "mean_difference": -0.477, "mean_absolute_difference_as_percent_of_the_mean_size": 8.7, "mean_absolute_difference_in_changes_between_members_as_percent_of_their_mean_size": 4.2}, "r²SCAN against HSE06": {"on_each_member's_sign": {"agree": 3, "disagree": 0}, "on_each_pair's_order": {"agree": 3, "disagree": 0}, "mean_difference": 1.93, "mean_absolute_difference_as_percent_of_the_mean_size": 35.0, "mean_absolute_difference_in_changes_between_members_as_percent_of_their_mean_size": 5.7}}}, {"quantity": "the formation energy of charge +2, in eV, with atoms exchanged with their elements and the Fermi level at the valence edge of Al₀.₂₅Ga₀.₇₅N", "methods_and_checks": ["Plane-wave PAW DFT, with waves that fade out about a cutoff of 510 eV and end at 561, the one k-point (¼, ¼, ¼) and 0.01 eV of Gaussian smearing. The meta-GGA r²SCAN and the screened hybrid HSE06 each relaxed all the atoms, at a fixed lattice. Each cell is a periodic stack of 200 to 350 atoms or so, and a charge's images are corrected for in a model of layered dielectrics. Each charge has the lowest form that a search found near that site with the charge kept at the defect. Where a level lies outside the stack's gap, one of its charges is only metastable, and may lie several eV over a form that gives its carrier to the bands. A layer's band edges are calculated apart, in the same functional on a k-mesh, and lined up by the potential at its inner atoms. They are the bulk material's, and lack a thin layer's confinement, though a monolayer's are those of the lone sheet. A crystal's have r²SCAN's shift from spin–orbit coupling, which nothing else has, and a glass's lie in the tails of its bands. Against 10 measured levels of dangling bonds at Si and SiC under SiO₂, HSE06 was 0.58 eV off on average (28% of the gap). That failed our check, as it did no better between like cases than predicting no change. On Si its +1/0 levels were on average 0.31 eV too low (28%), and its 0/−1 levels 0.13 eV too high (12%). On SiC those of a C adatom over a second-layer C, which may not be the measured centre, were 2.01 eV too high (62%). On the hollow site, which was tried afterwards, its +1/0 level was 0.43 eV too low (13%), and its 0/−1 level 0.92 eV too high (28%). Against 46 measured levels of main-group defects in bulk crystals, placed in the middle of such stacks' channels, HSE06 gave a value for 43, and was 0.13 eV off on average (7% of the gap). That missed our marks, but beat predicting no change between like cases. Against 24 measured levels of transition metals placed likewise, HSE06 was 0.18 eV off on average (13% of the gap). That passed our check. Against 9 measured levels in insulators, which are less surely assigned, HSE06 gave a value for 7, and was 0.54 eV off on average (8% of the insulator's calculated gap), mostly too low. That missed our marks, but beat predicting no change between like cases. Against 36 measured valence offsets at insulators, HSE06 was 0.73 eV off on average (36% of their size), mostly too low. That missed our marks, but beat predicting no change between like cases. HSE06's isotropic hyperfine couplings were a median of 22% from 9 measured ones. That missed our marks, but beat predicting no change between like cases."], "members": [{"member": "1.4 Å into the Al₀.₂₅Ga₀.₇₅N from interface 2, the N face, (000-1), of Al₀.₂₅Ga₀.₇₅N under Si₃N₄ (at Al16, which was bonded to four N)", "note": "In HSE06 these atoms have left their sites in the clean stack, by up to 3.2 Å: in charge +3 and +2, N9; in charge +1 and 0, N1; in charge −1, −2 and −3, Si192. The energies and levels of such a charge include that rearrangement. In HSE06's charge −1, −2 and −3 the defect's rebonding has left N254 short of a bond, about 4 Å away and 1.6 Å into the amorphous Si₃N₄ from interface 2, the N face, (000-1), of Al₀.₂₅Ga₀.₇₅N under Si₃N₄. In charge −1 an unpaired electron is centred there. A carrier on such an atom counts as staying at the defect, but the place given and the model of the images don't follow it there. A cell of twice the area moves HSE06's energy of charge −2 by +0.29 eV and −3 by -0.21 eV, so the values aren't converged to better than that.", "HSE06": 5.14, "HISS": 4.88, "r²SCAN": 6.61}, {"member": "3.9 Å into the Al₀.₂₅Ga₀.₇₅N from interface 2, the N face, (000-1), of Al₀.₂₅Ga₀.₇₅N under Si₃N₄ (at Al50, which was bonded to four N)", "note": "In r²SCAN charge −2 lies 0.59 eV lower, by its relaxation alone, once the defect has moved to a site nearby, which isn't counted here. In HSE06's charge +3 and +2 a neighbouring N has moved into the vacant site and left its own, which makes another defect. So a level between such a charge and another joins two different defects. In HSE06's charge −3 a neighbouring Ga has moved into the vacant site and left its own, which makes another defect. So a level between such a charge and another joins two different defects. A cell of twice the area moves HSE06's energy of charge −3 by +0.19 eV, so the values aren't converged to better than that.", "HSE06": 7.4, "HISS": 7.29, "r²SCAN": 8.68}, {"member": "5.8 Å into the Al₀.₂₅Ga₀.₇₅N from interface 1, the metal face, (0001), of Al₀.₂₅Ga₀.₇₅N under Si₃N₄ (at Al88, which was bonded to four N)", "note": "In HSE06's charge +4, +3, +2 and +1 a neighbouring N has moved into the vacant site and left its own, which makes another defect. So a level between such a charge and another joins two different defects. In charge +2 the atoms ended in different forms in HSE06 and r²SCAN, so part of their difference is one of structure. ", "HSE06": 7.62, "HISS": 7.76, "r²SCAN": 8.88}], "agreement": {"margin": 0.05, "all methods": {"on_each_member's_sign": {"agree": 3, "disagree": 0}, "on_each_pair's_order": {"agree": 3, "disagree": 0}}, "HISS against HSE06": {"on_each_member's_sign": {"agree": 3, "disagree": 0}, "on_each_pair's_order": {"agree": 3, "disagree": 0}, "mean_difference": -0.0767, "mean_absolute_difference_as_percent_of_the_mean_size": 2.5, "mean_absolute_difference_in_changes_between_members_as_percent_of_their_mean_size": 16.1}, "r²SCAN against HSE06": {"on_each_member's_sign": {"agree": 3, "disagree": 0}, "on_each_pair's_order": {"agree": 3, "disagree": 0}, "mean_difference": 1.34, "mean_absolute_difference_as_percent_of_the_mean_size": 19.9, "mean_absolute_difference_in_changes_between_members_as_percent_of_their_mean_size": 8.5}}}, {"quantity": "the formation energy of charge +1, in eV, with atoms exchanged with their elements and the Fermi level at the valence edge of Al₀.₂₅Ga₀.₇₅N", "methods_and_checks": ["Plane-wave PAW DFT, with waves that fade out about a cutoff of 510 eV and end at 561, the one k-point (¼, ¼, ¼) and 0.01 eV of Gaussian smearing. The meta-GGA r²SCAN and the screened hybrid HSE06 each relaxed all the atoms, at a fixed lattice. Each cell is a periodic stack of 200 to 350 atoms or so, and a charge's images are corrected for in a model of layered dielectrics. Each charge has the lowest form that a search found near that site with the charge kept at the defect. Where a level lies outside the stack's gap, one of its charges is only metastable, and may lie several eV over a form that gives its carrier to the bands. A layer's band edges are calculated apart, in the same functional on a k-mesh, and lined up by the potential at its inner atoms. They are the bulk material's, and lack a thin layer's confinement, though a monolayer's are those of the lone sheet. A crystal's have r²SCAN's shift from spin–orbit coupling, which nothing else has, and a glass's lie in the tails of its bands. Against 10 measured levels of dangling bonds at Si and SiC under SiO₂, HSE06 was 0.58 eV off on average (28% of the gap). That failed our check, as it did no better between like cases than predicting no change. On Si its +1/0 levels were on average 0.31 eV too low (28%), and its 0/−1 levels 0.13 eV too high (12%). On SiC those of a C adatom over a second-layer C, which may not be the measured centre, were 2.01 eV too high (62%). On the hollow site, which was tried afterwards, its +1/0 level was 0.43 eV too low (13%), and its 0/−1 level 0.92 eV too high (28%). Against 46 measured levels of main-group defects in bulk crystals, placed in the middle of such stacks' channels, HSE06 gave a value for 43, and was 0.13 eV off on average (7% of the gap). That missed our marks, but beat predicting no change between like cases. Against 24 measured levels of transition metals placed likewise, HSE06 was 0.18 eV off on average (13% of the gap). That passed our check. Against 9 measured levels in insulators, which are less surely assigned, HSE06 gave a value for 7, and was 0.54 eV off on average (8% of the insulator's calculated gap), mostly too low. That missed our marks, but beat predicting no change between like cases. Against 36 measured valence offsets at insulators, HSE06 was 0.73 eV off on average (36% of their size), mostly too low. That missed our marks, but beat predicting no change between like cases. HSE06's isotropic hyperfine couplings were a median of 22% from 9 measured ones. That missed our marks, but beat predicting no change between like cases."], "members": [{"member": "1.4 Å into the Al₀.₂₅Ga₀.₇₅N from interface 2, the N face, (000-1), of Al₀.₂₅Ga₀.₇₅N under Si₃N₄ (at Al16, which was bonded to four N)", "note": "In HSE06 these atoms have left their sites in the clean stack, by up to 3.2 Å: in charge +3 and +2, N9; in charge +1 and 0, N1; in charge −1, −2 and −3, Si192. The energies and levels of such a charge include that rearrangement. In HSE06's charge −1, −2 and −3 the defect's rebonding has left N254 short of a bond, about 4 Å away and 1.6 Å into the amorphous Si₃N₄ from interface 2, the N face, (000-1), of Al₀.₂₅Ga₀.₇₅N under Si₃N₄. In charge −1 an unpaired electron is centred there. A carrier on such an atom counts as staying at the defect, but the place given and the model of the images don't follow it there. A cell of twice the area moves HSE06's energy of charge −2 by +0.29 eV and −3 by -0.21 eV, so the values aren't converged to better than that.", "HSE06": 6.37, "HISS": 6.25, "r²SCAN": 7.19}, {"member": "3.9 Å into the Al₀.₂₅Ga₀.₇₅N from interface 2, the N face, (000-1), of Al₀.₂₅Ga₀.₇₅N under Si₃N₄ (at Al50, which was bonded to four N)", "note": "In r²SCAN charge −2 lies 0.59 eV lower, by its relaxation alone, once the defect has moved to a site nearby, which isn't counted here. In HSE06's charge +3 and +2 a neighbouring N has moved into the vacant site and left its own, which makes another defect. So a level between such a charge and another joins two different defects. In HSE06's charge −3 a neighbouring Ga has moved into the vacant site and left its own, which makes another defect. So a level between such a charge and another joins two different defects. A cell of twice the area moves HSE06's energy of charge −3 by +0.19 eV, so the values aren't converged to better than that.", "HSE06": 8.36, "HISS": 8.17, "r²SCAN": 8.54}, {"member": "5.8 Å into the Al₀.₂₅Ga₀.₇₅N from interface 1, the metal face, (0001), of Al₀.₂₅Ga₀.₇₅N under Si₃N₄ (at Al88, which was bonded to four N)", "note": "In HSE06's charge +4, +3, +2 and +1 a neighbouring N has moved into the vacant site and left its own, which makes another defect. So a level between such a charge and another joins two different defects. In charge +2 the atoms ended in different forms in HSE06 and r²SCAN, so part of their difference is one of structure. ", "HSE06": 8.65, "HISS": 9.13, "r²SCAN": 9.3}], "agreement": {"margin": 0.05, "all methods": {"on_each_member's_sign": {"agree": 3, "disagree": 0}, "on_each_pair's_order": {"agree": 3, "disagree": 0}}, "HISS against HSE06": {"on_each_member's_sign": {"agree": 3, "disagree": 0}, "on_each_pair's_order": {"agree": 3, "disagree": 0}, "mean_difference": 0.0567, "mean_absolute_difference_as_percent_of_the_mean_size": 3.4, "mean_absolute_difference_in_changes_between_members_as_percent_of_their_mean_size": 29.4}, "r²SCAN against HSE06": {"on_each_member's_sign": {"agree": 3, "disagree": 0}, "on_each_pair's_order": {"agree": 3, "disagree": 0}, "mean_difference": 0.55, "mean_absolute_difference_as_percent_of_the_mean_size": 7.1, "mean_absolute_difference_in_changes_between_members_as_percent_of_their_mean_size": 28.1}}}, {"quantity": "the formation energy of charge 0, in eV, with atoms exchanged with their elements", "methods_and_checks": ["Plane-wave PAW DFT, with waves that fade out about a cutoff of 510 eV and end at 561, the one k-point (¼, ¼, ¼) and 0.01 eV of Gaussian smearing. The meta-GGA r²SCAN and the screened hybrid HSE06 each relaxed all the atoms, at a fixed lattice. Each cell is a periodic stack of 200 to 350 atoms or so, and a charge's images are corrected for in a model of layered dielectrics. Each charge has the lowest form that a search found near that site with the charge kept at the defect. Where a level lies outside the stack's gap, one of its charges is only metastable, and may lie several eV over a form that gives its carrier to the bands. A layer's band edges are calculated apart, in the same functional on a k-mesh, and lined up by the potential at its inner atoms. They are the bulk material's, and lack a thin layer's confinement, though a monolayer's are those of the lone sheet. A crystal's have r²SCAN's shift from spin–orbit coupling, which nothing else has, and a glass's lie in the tails of its bands. Against 10 measured levels of dangling bonds at Si and SiC under SiO₂, HSE06 was 0.58 eV off on average (28% of the gap). That failed our check, as it did no better between like cases than predicting no change. On Si its +1/0 levels were on average 0.31 eV too low (28%), and its 0/−1 levels 0.13 eV too high (12%). On SiC those of a C adatom over a second-layer C, which may not be the measured centre, were 2.01 eV too high (62%). On the hollow site, which was tried afterwards, its +1/0 level was 0.43 eV too low (13%), and its 0/−1 level 0.92 eV too high (28%). Against 46 measured levels of main-group defects in bulk crystals, placed in the middle of such stacks' channels, HSE06 gave a value for 43, and was 0.13 eV off on average (7% of the gap). That missed our marks, but beat predicting no change between like cases. Against 24 measured levels of transition metals placed likewise, HSE06 was 0.18 eV off on average (13% of the gap). That passed our check. Against 9 measured levels in insulators, which are less surely assigned, HSE06 gave a value for 7, and was 0.54 eV off on average (8% of the insulator's calculated gap), mostly too low. That missed our marks, but beat predicting no change between like cases. Against 36 measured valence offsets at insulators, HSE06 was 0.73 eV off on average (36% of their size), mostly too low. That missed our marks, but beat predicting no change between like cases. HSE06's isotropic hyperfine couplings were a median of 22% from 9 measured ones. That missed our marks, but beat predicting no change between like cases."], "members": [{"member": "1.4 Å into the Al₀.₂₅Ga₀.₇₅N from interface 2, the N face, (000-1), of Al₀.₂₅Ga₀.₇₅N under Si₃N₄ (at Al16, which was bonded to four N)", "note": "In HSE06 these atoms have left their sites in the clean stack, by up to 3.2 Å: in charge +3 and +2, N9; in charge +1 and 0, N1; in charge −1, −2 and −3, Si192. The energies and levels of such a charge include that rearrangement. In HSE06's charge −1, −2 and −3 the defect's rebonding has left N254 short of a bond, about 4 Å away and 1.6 Å into the amorphous Si₃N₄ from interface 2, the N face, (000-1), of Al₀.₂₅Ga₀.₇₅N under Si₃N₄. In charge −1 an unpaired electron is centred there. A carrier on such an atom counts as staying at the defect, but the place given and the model of the images don't follow it there. A cell of twice the area moves HSE06's energy of charge −2 by +0.29 eV and −3 by -0.21 eV, so the values aren't converged to better than that.", "HSE06": 8.46, "HISS": 8.71, "r²SCAN": 8.54}, {"member": "3.9 Å into the Al₀.₂₅Ga₀.₇₅N from interface 2, the N face, (000-1), of Al₀.₂₅Ga₀.₇₅N under Si₃N₄ (at Al50, which was bonded to four N)", "note": "In r²SCAN charge −2 lies 0.59 eV lower, by its relaxation alone, once the defect has moved to a site nearby, which isn't counted here. In HSE06's charge +3 and +2 a neighbouring N has moved into the vacant site and left its own, which makes another defect. So a level between such a charge and another joins two different defects. In HSE06's charge −3 a neighbouring Ga has moved into the vacant site and left its own, which makes another defect. So a level between such a charge and another joins two different defects. A cell of twice the area moves HSE06's energy of charge −3 by +0.19 eV, so the values aren't converged to better than that.", "HSE06": 9.43, "HISS": 9.59, "r²SCAN": 9.11}, {"member": "5.8 Å into the Al₀.₂₅Ga₀.₇₅N from interface 1, the metal face, (0001), of Al₀.₂₅Ga₀.₇₅N under Si₃N₄ (at Al88, which was bonded to four N)", "note": "In HSE06's charge +4, +3, +2 and +1 a neighbouring N has moved into the vacant site and left its own, which makes another defect. So a level between such a charge and another joins two different defects. In charge +2 the atoms ended in different forms in HSE06 and r²SCAN, so part of their difference is one of structure. ", "HSE06": 9.69, "HISS": 10.09, "r²SCAN": 9.33}], "agreement": {"margin": 0.05, "all methods": {"on_each_member's_sign": {"agree": 3, "disagree": 0}, "on_each_pair's_order": {"agree": 3, "disagree": 0}}, "HISS against HSE06": {"on_each_member's_sign": {"agree": 3, "disagree": 0}, "on_each_pair's_order": {"agree": 3, "disagree": 0}, "mean_difference": 0.27, "mean_absolute_difference_as_percent_of_the_mean_size": 2.9, "mean_absolute_difference_in_changes_between_members_as_percent_of_their_mean_size": 19.5}, "r²SCAN against HSE06": {"on_each_member's_sign": {"agree": 3, "disagree": 0}, "on_each_pair's_order": {"agree": 3, "disagree": 0}, "mean_difference": -0.2, "mean_absolute_difference_as_percent_of_the_mean_size": 2.8, "mean_absolute_difference_in_changes_between_members_as_percent_of_their_mean_size": 35.8}}}, {"quantity": "the formation energy of charge −1, in eV, with atoms exchanged with their elements and the Fermi level at the valence edge of Al₀.₂₅Ga₀.₇₅N", "methods_and_checks": ["Plane-wave PAW DFT, with waves that fade out about a cutoff of 510 eV and end at 561, the one k-point (¼, ¼, ¼) and 0.01 eV of Gaussian smearing. The meta-GGA r²SCAN and the screened hybrid HSE06 each relaxed all the atoms, at a fixed lattice. Each cell is a periodic stack of 200 to 350 atoms or so, and a charge's images are corrected for in a model of layered dielectrics. Each charge has the lowest form that a search found near that site with the charge kept at the defect. Where a level lies outside the stack's gap, one of its charges is only metastable, and may lie several eV over a form that gives its carrier to the bands. A layer's band edges are calculated apart, in the same functional on a k-mesh, and lined up by the potential at its inner atoms. They are the bulk material's, and lack a thin layer's confinement, though a monolayer's are those of the lone sheet. A crystal's have r²SCAN's shift from spin–orbit coupling, which nothing else has, and a glass's lie in the tails of its bands. Against 10 measured levels of dangling bonds at Si and SiC under SiO₂, HSE06 was 0.58 eV off on average (28% of the gap). That failed our check, as it did no better between like cases than predicting no change. On Si its +1/0 levels were on average 0.31 eV too low (28%), and its 0/−1 levels 0.13 eV too high (12%). On SiC those of a C adatom over a second-layer C, which may not be the measured centre, were 2.01 eV too high (62%). On the hollow site, which was tried afterwards, its +1/0 level was 0.43 eV too low (13%), and its 0/−1 level 0.92 eV too high (28%). Against 46 measured levels of main-group defects in bulk crystals, placed in the middle of such stacks' channels, HSE06 gave a value for 43, and was 0.13 eV off on average (7% of the gap). That missed our marks, but beat predicting no change between like cases. Against 24 measured levels of transition metals placed likewise, HSE06 was 0.18 eV off on average (13% of the gap). That passed our check. Against 9 measured levels in insulators, which are less surely assigned, HSE06 gave a value for 7, and was 0.54 eV off on average (8% of the insulator's calculated gap), mostly too low. That missed our marks, but beat predicting no change between like cases. Against 36 measured valence offsets at insulators, HSE06 was 0.73 eV off on average (36% of their size), mostly too low. That missed our marks, but beat predicting no change between like cases. HSE06's isotropic hyperfine couplings were a median of 22% from 9 measured ones. That missed our marks, but beat predicting no change between like cases."], "members": [{"member": "1.4 Å into the Al₀.₂₅Ga₀.₇₅N from interface 2, the N face, (000-1), of Al₀.₂₅Ga₀.₇₅N under Si₃N₄ (at Al16, which was bonded to four N)", "note": "In HSE06 these atoms have left their sites in the clean stack, by up to 3.2 Å: in charge +3 and +2, N9; in charge +1 and 0, N1; in charge −1, −2 and −3, Si192. The energies and levels of such a charge include that rearrangement. In HSE06's charge −1, −2 and −3 the defect's rebonding has left N254 short of a bond, about 4 Å away and 1.6 Å into the amorphous Si₃N₄ from interface 2, the N face, (000-1), of Al₀.₂₅Ga₀.₇₅N under Si₃N₄. In charge −1 an unpaired electron is centred there. A carrier on such an atom counts as staying at the defect, but the place given and the model of the images don't follow it there. A cell of twice the area moves HSE06's energy of charge −2 by +0.29 eV and −3 by -0.21 eV, so the values aren't converged to better than that.", "HSE06": 10.27, "HISS": 11.16, "r²SCAN": 9.43}, {"member": "3.9 Å into the Al₀.₂₅Ga₀.₇₅N from interface 2, the N face, (000-1), of Al₀.₂₅Ga₀.₇₅N under Si₃N₄ (at Al50, which was bonded to four N)", "note": "In r²SCAN charge −2 lies 0.59 eV lower, by its relaxation alone, once the defect has moved to a site nearby, which isn't counted here. In HSE06's charge +3 and +2 a neighbouring N has moved into the vacant site and left its own, which makes another defect. So a level between such a charge and another joins two different defects. In HSE06's charge −3 a neighbouring Ga has moved into the vacant site and left its own, which makes another defect. So a level between such a charge and another joins two different defects. A cell of twice the area moves HSE06's energy of charge −3 by +0.19 eV, so the values aren't converged to better than that.", "HSE06": 11.0, "HISS": 11.61, "r²SCAN": 10.23}, {"member": "5.8 Å into the Al₀.₂₅Ga₀.₇₅N from interface 1, the metal face, (0001), of Al₀.₂₅Ga₀.₇₅N under Si₃N₄ (at Al88, which was bonded to four N)", "note": "In HSE06's charge +4, +3, +2 and +1 a neighbouring N has moved into the vacant site and left its own, which makes another defect. So a level between such a charge and another joins two different defects. In charge +2 the atoms ended in different forms in HSE06 and r²SCAN, so part of their difference is one of structure. ", "HSE06": 11.19, "HISS": 11.87, "r²SCAN": 10.39}], "agreement": {"margin": 0.05, "all methods": {"on_each_member's_sign": {"agree": 3, "disagree": 0}, "on_each_pair's_order": {"agree": 3, "disagree": 0}}, "HISS against HSE06": {"on_each_member's_sign": {"agree": 3, "disagree": 0}, "on_each_pair's_order": {"agree": 3, "disagree": 0}, "mean_difference": 0.727, "mean_absolute_difference_as_percent_of_the_mean_size": 6.7, "mean_absolute_difference_in_changes_between_members_as_percent_of_their_mean_size": 30.4}, "r²SCAN against HSE06": {"on_each_member's_sign": {"agree": 3, "disagree": 0}, "on_each_pair's_order": {"agree": 3, "disagree": 0}, "mean_difference": -0.803, "mean_absolute_difference_as_percent_of_the_mean_size": 7.4, "mean_absolute_difference_in_changes_between_members_as_percent_of_their_mean_size": 7.6}}}, {"quantity": "the formation energy of charge −2, in eV, with atoms exchanged with their elements and the Fermi level at the valence edge of Al₀.₂₅Ga₀.₇₅N", "methods_and_checks": ["Plane-wave PAW DFT, with waves that fade out about a cutoff of 510 eV and end at 561, the one k-point (¼, ¼, ¼) and 0.01 eV of Gaussian smearing. The meta-GGA r²SCAN and the screened hybrid HSE06 each relaxed all the atoms, at a fixed lattice. Each cell is a periodic stack of 200 to 350 atoms or so, and a charge's images are corrected for in a model of layered dielectrics. Each charge has the lowest form that a search found near that site with the charge kept at the defect. Where a level lies outside the stack's gap, one of its charges is only metastable, and may lie several eV over a form that gives its carrier to the bands. A layer's band edges are calculated apart, in the same functional on a k-mesh, and lined up by the potential at its inner atoms. They are the bulk material's, and lack a thin layer's confinement, though a monolayer's are those of the lone sheet. A crystal's have r²SCAN's shift from spin–orbit coupling, which nothing else has, and a glass's lie in the tails of its bands. Against 10 measured levels of dangling bonds at Si and SiC under SiO₂, HSE06 was 0.58 eV off on average (28% of the gap). That failed our check, as it did no better between like cases than predicting no change. On Si its +1/0 levels were on average 0.31 eV too low (28%), and its 0/−1 levels 0.13 eV too high (12%). On SiC those of a C adatom over a second-layer C, which may not be the measured centre, were 2.01 eV too high (62%). On the hollow site, which was tried afterwards, its +1/0 level was 0.43 eV too low (13%), and its 0/−1 level 0.92 eV too high (28%). Against 46 measured levels of main-group defects in bulk crystals, placed in the middle of such stacks' channels, HSE06 gave a value for 43, and was 0.13 eV off on average (7% of the gap). That missed our marks, but beat predicting no change between like cases. Against 24 measured levels of transition metals placed likewise, HSE06 was 0.18 eV off on average (13% of the gap). That passed our check. Against 9 measured levels in insulators, which are less surely assigned, HSE06 gave a value for 7, and was 0.54 eV off on average (8% of the insulator's calculated gap), mostly too low. That missed our marks, but beat predicting no change between like cases. Against 36 measured valence offsets at insulators, HSE06 was 0.73 eV off on average (36% of their size), mostly too low. That missed our marks, but beat predicting no change between like cases. HSE06's isotropic hyperfine couplings were a median of 22% from 9 measured ones. That missed our marks, but beat predicting no change between like cases."], "members": [{"member": "1.4 Å into the Al₀.₂₅Ga₀.₇₅N from interface 2, the N face, (000-1), of Al₀.₂₅Ga₀.₇₅N under Si₃N₄ (at Al16, which was bonded to four N)", "note": "In HSE06 these atoms have left their sites in the clean stack, by up to 3.2 Å: in charge +3 and +2, N9; in charge +1 and 0, N1; in charge −1, −2 and −3, Si192. The energies and levels of such a charge include that rearrangement. In HSE06's charge −1, −2 and −3 the defect's rebonding has left N254 short of a bond, about 4 Å away and 1.6 Å into the amorphous Si₃N₄ from interface 2, the N face, (000-1), of Al₀.₂₅Ga₀.₇₅N under Si₃N₄. In charge −1 an unpaired electron is centred there. A carrier on such an atom counts as staying at the defect, but the place given and the model of the images don't follow it there. A cell of twice the area moves HSE06's energy of charge −2 by +0.29 eV and −3 by -0.21 eV, so the values aren't converged to better than that.", "HSE06": 12.38, "HISS": 13.75, "r²SCAN": 11.02}, {"member": "3.9 Å into the Al₀.₂₅Ga₀.₇₅N from interface 2, the N face, (000-1), of Al₀.₂₅Ga₀.₇₅N under Si₃N₄ (at Al50, which was bonded to four N)", "note": "In r²SCAN charge −2 lies 0.59 eV lower, by its relaxation alone, once the defect has moved to a site nearby, which isn't counted here. In HSE06's charge +3 and +2 a neighbouring N has moved into the vacant site and left its own, which makes another defect. So a level between such a charge and another joins two different defects. In HSE06's charge −3 a neighbouring Ga has moved into the vacant site and left its own, which makes another defect. So a level between such a charge and another joins two different defects. A cell of twice the area moves HSE06's energy of charge −3 by +0.19 eV, so the values aren't converged to better than that.", "HSE06": 13.14, "HISS": 14.23, "r²SCAN": 11.86}, {"member": "5.8 Å into the Al₀.₂₅Ga₀.₇₅N from interface 1, the metal face, (0001), of Al₀.₂₅Ga₀.₇₅N under Si₃N₄ (at Al88, which was bonded to four N)", "note": "In HSE06's charge +4, +3, +2 and +1 a neighbouring N has moved into the vacant site and left its own, which makes another defect. So a level between such a charge and another joins two different defects. In charge +2 the atoms ended in different forms in HSE06 and r²SCAN, so part of their difference is one of structure. ", "HSE06": 13.07, "HISS": 14.22, "r²SCAN": 11.82}], "agreement": {"margin": 0.05, "all methods": {"on_each_member's_sign": {"agree": 3, "disagree": 0}, "on_each_pair's_order": {"agree": 2, "disagree": 0, "too_close_to_tell": 1}}, "HISS against HSE06": {"on_each_member's_sign": {"agree": 3, "disagree": 0}, "on_each_pair's_order": {"agree": 2, "disagree": 0, "too_close_to_tell": 1}, "mean_difference": 1.2, "mean_absolute_difference_as_percent_of_the_mean_size": 9.4, "mean_absolute_difference_in_changes_between_members_as_percent_of_their_mean_size": 36.8}, "r²SCAN against HSE06": {"on_each_member's_sign": {"agree": 3, "disagree": 0}, "on_each_pair's_order": {"agree": 2, "disagree": 0, "too_close_to_tell": 1}, "mean_difference": -1.3, "mean_absolute_difference_as_percent_of_the_mean_size": 10.1, "mean_absolute_difference_in_changes_between_members_as_percent_of_their_mean_size": 14.5}}}, {"quantity": "the formation energy of charge −3, in eV, with atoms exchanged with their elements and the Fermi level at the valence edge of Al₀.₂₅Ga₀.₇₅N", "methods_and_checks": ["Plane-wave PAW DFT, with waves that fade out about a cutoff of 510 eV and end at 561, the one k-point (¼, ¼, ¼) and 0.01 eV of Gaussian smearing. The meta-GGA r²SCAN and the screened hybrid HSE06 each relaxed all the atoms, at a fixed lattice. Each cell is a periodic stack of 200 to 350 atoms or so, and a charge's images are corrected for in a model of layered dielectrics. Each charge has the lowest form that a search found near that site with the charge kept at the defect. Where a level lies outside the stack's gap, one of its charges is only metastable, and may lie several eV over a form that gives its carrier to the bands. A layer's band edges are calculated apart, in the same functional on a k-mesh, and lined up by the potential at its inner atoms. They are the bulk material's, and lack a thin layer's confinement, though a monolayer's are those of the lone sheet. A crystal's have r²SCAN's shift from spin–orbit coupling, which nothing else has, and a glass's lie in the tails of its bands. Against 10 measured levels of dangling bonds at Si and SiC under SiO₂, HSE06 was 0.58 eV off on average (28% of the gap). That failed our check, as it did no better between like cases than predicting no change. On Si its +1/0 levels were on average 0.31 eV too low (28%), and its 0/−1 levels 0.13 eV too high (12%). On SiC those of a C adatom over a second-layer C, which may not be the measured centre, were 2.01 eV too high (62%). On the hollow site, which was tried afterwards, its +1/0 level was 0.43 eV too low (13%), and its 0/−1 level 0.92 eV too high (28%). Against 46 measured levels of main-group defects in bulk crystals, placed in the middle of such stacks' channels, HSE06 gave a value for 43, and was 0.13 eV off on average (7% of the gap). That missed our marks, but beat predicting no change between like cases. Against 24 measured levels of transition metals placed likewise, HSE06 was 0.18 eV off on average (13% of the gap). That passed our check. Against 9 measured levels in insulators, which are less surely assigned, HSE06 gave a value for 7, and was 0.54 eV off on average (8% of the insulator's calculated gap), mostly too low. That missed our marks, but beat predicting no change between like cases. Against 36 measured valence offsets at insulators, HSE06 was 0.73 eV off on average (36% of their size), mostly too low. That missed our marks, but beat predicting no change between like cases. HSE06's isotropic hyperfine couplings were a median of 22% from 9 measured ones. That missed our marks, but beat predicting no change between like cases."], "members": [{"member": "1.4 Å into the Al₀.₂₅Ga₀.₇₅N from interface 2, the N face, (000-1), of Al₀.₂₅Ga₀.₇₅N under Si₃N₄ (at Al16, which was bonded to four N)", "note": "In HSE06 these atoms have left their sites in the clean stack, by up to 3.2 Å: in charge +3 and +2, N9; in charge +1 and 0, N1; in charge −1, −2 and −3, Si192. The energies and levels of such a charge include that rearrangement. In HSE06's charge −1, −2 and −3 the defect's rebonding has left N254 short of a bond, about 4 Å away and 1.6 Å into the amorphous Si₃N₄ from interface 2, the N face, (000-1), of Al₀.₂₅Ga₀.₇₅N under Si₃N₄. In charge −1 an unpaired electron is centred there. A carrier on such an atom counts as staying at the defect, but the place given and the model of the images don't follow it there. A cell of twice the area moves HSE06's energy of charge −2 by +0.29 eV and −3 by -0.21 eV, so the values aren't converged to better than that.", "HSE06": 14.7, "HISS": 16.49, "r²SCAN": 12.89}, {"member": "3.9 Å into the Al₀.₂₅Ga₀.₇₅N from interface 2, the N face, (000-1), of Al₀.₂₅Ga₀.₇₅N under Si₃N₄ (at Al50, which was bonded to four N)", "note": "In r²SCAN charge −2 lies 0.59 eV lower, by its relaxation alone, once the defect has moved to a site nearby, which isn't counted here. In HSE06's charge +3 and +2 a neighbouring N has moved into the vacant site and left its own, which makes another defect. So a level between such a charge and another joins two different defects. In HSE06's charge −3 a neighbouring Ga has moved into the vacant site and left its own, which makes another defect. So a level between such a charge and another joins two different defects. A cell of twice the area moves HSE06's energy of charge −3 by +0.19 eV, so the values aren't converged to better than that.", "HSE06": 15.51, "HISS": 17.15, "r²SCAN": 13.79}, {"member": "5.8 Å into the Al₀.₂₅Ga₀.₇₅N from interface 1, the metal face, (0001), of Al₀.₂₅Ga₀.₇₅N under Si₃N₄ (at Al88, which was bonded to four N)", "note": "In HSE06's charge +4, +3, +2 and +1 a neighbouring N has moved into the vacant site and left its own, which makes another defect. So a level between such a charge and another joins two different defects. In charge +2 the atoms ended in different forms in HSE06 and r²SCAN, so part of their difference is one of structure. ", "HSE06": 15.4, "HISS": 17.07, "r²SCAN": 13.65}], "agreement": {"margin": 0.05, "all methods": {"on_each_member's_sign": {"agree": 3, "disagree": 0}, "on_each_pair's_order": {"agree": 3, "disagree": 0}}, "HISS against HSE06": {"on_each_member's_sign": {"agree": 3, "disagree": 0}, "on_each_pair's_order": {"agree": 3, "disagree": 0}, "mean_difference": 1.7, "mean_absolute_difference_as_percent_of_the_mean_size": 11.2, "mean_absolute_difference_in_changes_between_members_as_percent_of_their_mean_size": 18.5}, "r²SCAN against HSE06": {"on_each_member's_sign": {"agree": 3, "disagree": 0}, "on_each_pair's_order": {"agree": 3, "disagree": 0}, "mean_difference": -1.76, "mean_absolute_difference_as_percent_of_the_mean_size": 11.6, "mean_absolute_difference_in_changes_between_members_as_percent_of_their_mean_size": 11.1}}}]}